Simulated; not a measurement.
{"formula": "Nb2InB", "space_group": "P6_3/mmc", "property": "optical response and colour of a metal", "method": {"name": "r²SCAN", "program": "dft", "known_error": "In our tests on 21 metals, its reflectance near 633 nm missed the measured one by 4 percentage points in the median, but by 19 to 28 in copper, TiN and AuAl₂, and in an earlier test by 38 in VN."}, "notes": ["The spectrum is that of independent particles, without local fields or spin–orbit coupling. The free electrons' damping isn't calculated, but taken as 0.1 eV. The transitions between bands are smeared by 0.1 eV, and their lifetimes, which would smooth peaks and dips, are left out.", "A reflectance is a flat surface's at normal incidence, and the colour is that of its mirror reflection in daylight. They and ε are means over polarisations. The film is free-standing and has that mean ε, and the sunlight is AM1.5G. The sphere is far smaller than the wavelength, and a value for a range is a mean over photon energy. The dip is the lowest clear local minimum from 390 to 750 nm, and its place is only rough.", "The lowest plasmon is taken as the first energy at which ε₁ rises through zero with an ε₂ under 2, or under 5 if that zero is sharp. The strongest peak of energy loss can lie far higher. Over 8 eV ε₁ often grazes zero, so the plasmon can be many eV wide, and another zero could have counted. Its energy hasn't been tested against measurement."], "values": {"unscreened_plasma_energy_of_free_electrons_eV": 2.99, "polarisation_of_plasmon_and_onset": "none, as they are those of the mean ε", "lowest_plasmon_eV": 18.47, "interband_onset_eV": null, "reflectance_percent": {"450 nm": 48, "550 nm": 46, "633 nm": 46, "650 nm": 46}, "permittivity_at_633_nm": {"ε1": 8.2, "ε2": 17}, "dip_in_reflectance": {"wavelength_nm": 520, "reflectance_percent": 44}, "interband_ε2": {"0.5 eV": 40, "0.75 eV": 37, "1 eV": 32, "1.25 eV": 26, "1.5 eV": 21, "2 eV": 17, "3 eV": 24, "5 eV": 15}, "colour_CIELAB": {"L*": 73, "a*": 2, "b*": -2, "C*": 3}, "sunlight_absorbed_by_an_opaque_piece_percent": 49, "daylight_through_a_10_nm_film_percent": 26, "width_of_hyperbolic_range_eV": 0.0, "absorption_of_a_small_sphere_in_water_um2_per_um3": {"400 to 700 nm": 9.5, "700 to 1350 nm": 5.1}, "mean_interband_ε2_from_800_to_2500_nm": 31}, "structure": {"cell": {"a": 3.233, "c": 14.598}, "sites": [["Nb", "4f", "1/3", "2/3", 0.585], ["In", "2c", "1/3", "2/3", 0.25], ["B", "2a", 0, 0, 0]], "relaxed_in": "r²SCAN", "starting_structure": "a calculated one from the Open Quantum Materials Database"}, "ground_state": {"method": "r²SCAN", "program": "dft", "energy_above_hull_meV_per_atom": 19, "magnetic_order": "none"}, "notes_on_the_results": {"notes": ["The mean ε₁ first rises through zero at 0.39 eV, but with an ε₂ of 46 that is too damped to count as a plasmon. The lowest zero that is sharp, or has little loss, is the plasmon at 18.47 eV.", "Up to 8 eV, the mean ε₂ of the transitions between bands has local peaks of 41 at 0.6 eV, 23 at 3.0 eV and 7.8 at 7.5 eV. It is already over 1 at 0.3 eV, the lowest energy that is looked at, so no onset is given. A clear window, in which it stays under 1 just above the plasmon, is looked for only where the plasmon lies under 5 eV.", "At 633 nm, depending on the polarisation, it reflects 48% across c and 41% along c, a contrast of 8 points by the unrounded values.", "The absorption of a small sphere of it in water has no strong, clear peak between 0.5 and 5 eV, but rises to 34 μm² per μm³ by 5 eV. The sphere's plasmon needs ε₁ near −3.5 and a small ε₂.", "From 4.48 eV to 5.07 eV, ε₁ is negative for one polarisation and positive for another, and that is the widest of several such stretches. But to count as hyperbolic it has to be larger in size than ε₂ in both, and no such range is 0.05 eV wide. Within that stretch it comes nearest at 4.88 eV, where ε is −3.4 + 17i across c and 2.5 + 12i along c."]}, "run_times": {"this_property": ["r²SCAN single point with independent-particle optics (8 atoms, 507 k-points, 60 empty bands): 6.7 min on 4 vCPUs (AMD EPYC)."]}}